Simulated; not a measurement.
{"formula": "CaPd5", "space_group": "P6/mmm", "property": "plasma frequency and Fermi velocity", "method": {"name": "r²SCAN", "program": "The DFT code and BoltzTraP2 26.3.1", "known_error": "In our tests on 28 metals, its plasma frequencies missed the measured ones by 13% in the median and were mostly too high, most of all in the magnets Fe and FeSn, at 1.7 and 2.6 times the measured."}, "notes": ["BoltzTraP2 interpolated the bands from 960 irreducible k-points. The sums over the Fermi surface are at 300 K, without spin–orbit coupling. The plasma frequency is Drude's, unscreened. All electrons are taken to have one mean free path λ, which isn't calculated. Correlations that make electrons heavier are left out."], "caution": "The crystal's structure or ground state is in some doubt; see the notes after the results.", "structure": {"cell": {"a": 5.298, "c": 4.417}, "sites": [["Ca", "1a", 0, 0, 0], ["Pd", "2c", "1/3", "2/3", 0], ["Pd", "3g", 0.5, 0, 0.5]], "relaxed_in": "r²SCAN", "starting_structure": "a calculated one from the Materials Project"}, "values": {"plasma_frequency_eV": 4.92, "rms_fermi_velocity_1e5_m_per_s": 4.37, "resistivity_times_mean_free_path_1e-16_ohm_m2": 9.69, "lowest_plasma_frequency_eV": 4.5, "highest_plasma_frequency_eV": 5.68, "resistivity_times_mean_free_path_along_best_axis_1e-16_ohm_m2": 6.81, "resistivity_times_mean_free_path_along_worst_axis_1e-16_ohm_m2": 12.3}, "ground_state": {"method": "r²SCAN", "program": "dft", "energy_above_hull_meV_per_atom": 8, "magnetic_order": "none"}, "notes_on_the_results": {"notes": ["The plasma frequency is 4.50 eV in the ab plane and 5.68 along c, with a root mean square of 4.92.", "The resistivity times λ is 12.3 × 10⁻¹⁶ Ω m² in the ab plane and 6.81 along c, with a harmonic mean of 9.69.", "The remaining notes are on the crystal's structure and ground state.", "Learned potentials relaxed some other structures of this formula and put them higher, and DFT didn't calculate them, so one may still be lower."]}, "run_times": {"this_property": ["r²SCAN single point with band energies, 5 runs (6 atoms, 576 k-points): from 8 s (bands at 72 k-points) to 25 s (bands at 320 k-points) on 4 vCPUs (AMD EPYC), summing to 86 s.", "r²SCAN single point with band energies, 2 runs (6 atoms, 576 k-points): 5 s (bands at 363 k-points) and 22 s (bands at 960 k-points) on 16 vCPUs.", "BoltzTraP2, band interpolation and Boltzmann transport, 4 runs (6 atoms, 5 bands): from 6 s (72 irreducible k-points) to 18 s (960 irreducible k-points) on 4 vCPUs (AMD EPYC), summing to 39 s.", "Together these used 16 vCPU-minutes."]}}